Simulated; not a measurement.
{"formula": "SrCrSeO6", "space_group": "C2", "property": "band gap and magnetic moments under pressure", "method": {"name": "r²SCAN, from cells of slightly less and more volume with the shape and atoms relaxed, at 0 K", "program": "dft", "known_error": "In our tests of r²SCAN on nine mostly stiff crystals without moments, the gap's dE/d ln V was on average 1.0 eV from the measured one and its dE/dP 7 meV per GPa, though a soft crystal's error per GPa can be many times that, and those tests say nothing of a magnet's slopes."}, "notes": ["The remaining notes are on the crystal's structure and ground state.", "r²SCAN can choose the wrong magnetic order, or give one to a crystal that really has none."], "caution": "Some of these results are doubtful; see the notes after them.", "structure": {"cell": {"a": 5.018, "b": 8.44, "c": 5.384, "beta": 91.48}, "sites": [["Sr", "2a", 0, 0, 0], ["Cr", "2b", 0, 0.6734, 0.5], ["Se", "2b", 0, 0.33, 0.5], ["O", "4c", 0.1173, 0.4889, 0.6909], ["O", "4c", 0.1805, 0.1914, 0.6916], ["O", "4c", 0.2051, 0.8041, 0.6961]], "relaxed_in": "r²SCAN", "starting_structure": "a calculated one from the Alexandria database"}, "values": {"gap_slope_with_pressure_meV_per_GPa": -2.4, "gap_slope_with_log_volume_eV": 0.26, "least_direct_gap_slope_with_log_volume_eV": 0.28, "log_moment_slope_with_log_volume": 0.25, "hydrostatic_bulk_modulus_GPa": 106}, "ground_state": {"method": "r²SCAN", "program": "dft", "energy_above_hull_meV_per_atom": 125, "band_gap_eV": 0.96, "magnetic_order": "antiferromagnetic"}, "notes_on_the_results": {"notes": ["With 2% less and more volume (steps of 0.02 in ln V), and the shape and atoms relaxed, in the same magnetic order, the pressure changes by +2.22 and −2.02 GPa, which is a bulk modulus of 106 GPa. Each 1% of volume changes a by 0.18%, b by 0.21% and c by 0.61%, and the angles too.", "The r²SCAN gap changes by −5 meV when squeezed and by +5 meV when stretched, so dE/d ln V is 0.26 eV and dE/dP is −2.4 meV per GPa.", "The least direct gap changes by −6 meV when squeezed and by +6 meV when stretched, so its dE/d ln V is 0.28 eV and its dE/dP is −2.6 meV per GPa.", "The integral of the spin density's size, which is 0.26 μB per atom, changes by −0.50% when squeezed and by +0.49% when stretched, so d ln m/d ln V is 0.25.", "A slope of under 1 eV in the volume is within the method's error, so even its sign is unsure.", "The remaining notes are on the crystal's structure and ground state.", "Without a U, the gap in r²SCAN of a compound with moments on an open d shell can be several times too narrow."]}, "run_times": {"this_property": ["r²SCAN relaxation in a fixed cell, 9 runs (18 atoms, 200 k-points, spin-polarised): from 61 s (2 steps) to 2.3 min (7 steps) on 16 vCPUs (AMD EPYC), summing to 15 min.", "r²SCAN single point with band energies, 3 runs (18 atoms, 200 k-points, bands at 80 k-points, spin-polarised): 41 to 59 s each on 16 vCPUs (AMD EPYC), summing to 2.5 min.", "Together these used 4.7 vCPU-hours."]}}